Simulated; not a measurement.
{"formula": "Ba2YFeO6", "space_group": "Fm-3m", "property": "effective masses", "method": {"name": "r²SCAN+U without spin–orbit coupling or phonons, as the bare bands' conductivity masses, averaged over each edge's carriers at 300 K", "program": "The DFT code and BoltzTraP2 26.3.1", "known_error": "We have no test on magnets, whose masses depend strongly on the functional and the U."}, "notes": ["The distance to the next band is the least at one k-point, among the states within 0.1 eV of the edge.", "The masses are averaged over magnetic domains.", "The moments are held in their order, which a real crystal may have lost at 300 K. Another order, even of nearly the same energy, can halve or double a heavy mass.", "These masses can depend strongly on the U, and with the same U two codes differed by a quarter in one of our tests. Real carriers in such a crystal may hop as small polarons, which are left out.", "The remaining notes are on the crystal's structure and ground state.", "In our tests on oxides, the gap in r²SCAN with a U missed measured ones by 0.5 eV on average, and was about as often too wide as too narrow.", "r²SCAN+U can choose the wrong magnetic order, or give one to a crystal that really has none."], "caution": "Some of these results are doubtful; see the notes after them.", "values": {"electron_mass_mₑ": 0.6, "electron_density_of_states_mass_mₑ": 3.0, "effective_density_of_conduction_states_at_300_K_per_cm3": 1.3e+20, "distance_to_the_next_conduction_band_of_its_spin_eV": 0.0, "hole_mass_mₑ": 2.2, "hole_density_of_states_mass_mₑ": 4.2, "effective_density_of_valence_states_at_300_K_per_cm3": 2.1e+20, "distance_to_the_next_valence_band_of_its_spin_eV": 0.0}, "structure": {"cell": {"a": 8.201}, "sites": [["Ba", "8c", 0.25, 0.25, 0.25], ["Y", "4a", 0, 0, 0], ["Fe", "4b", 0.5, 0.5, 0.5], ["O", "24e", 0.2708, 0, 0]], "relaxed_in": "r²SCAN+U (U = 2.5 eV on Fe)", "starting_structure": "a calculated one from the Alexandria database"}, "ground_state": {"method": "r²SCAN+U", "program": "dft", "energy_above_hull_meV_per_atom": 13, "magnetic_order": "antiferromagnetic"}, "notes_on_the_results": {"notes": ["The gap of these bands, 0.94 eV, is well under HSE06's, 1.99, but HSE06 can overstate the gaps of such compounds, so either may be the nearer.", "The magnetic cell is twice as large as the crystal's primitive cell. That folds the bands, so the next band can be the same one, brought from another wavevector.", "The remaining notes are on the crystal's structure and ground state.", "In rougher runs, whose k-points may differ, another magnetic order has nearly the lowest one's energy, and a gap in r²SCAN+U that is about 0.5 eV wider."]}, "run_times": {"this_property": ["r²SCAN+U single point with band energies, 7 runs (20 atoms, 216 k-points, spin-polarised): from 13 s (bands at 2 k-points) to 48 s (bands at 320 k-points) on 16 vCPUs (AMD EPYC), summing to 4.3 min.", "BoltzTraP2, band interpolation and Boltzmann transport (20 atoms, 18 bands, 640 irreducible k-points): 28 s on 4 vCPUs (AMD EPYC).", "Together these used 71 vCPU-minutes."]}}